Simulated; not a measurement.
{"formula": "CaYCu2Si2", "space_group": "P-3m1", "property": "optical response and colour of a metal", "method": {"name": "r²SCAN", "program": "dft", "known_error": "In our tests on 21 metals, its reflectance near 633 nm missed the measured one by 4 percentage points in the median, but by 19 to 28 in copper, TiN and AuAl₂, and in an earlier test by 38 in VN."}, "notes": ["The spectrum is that of independent particles, without local fields or spin–orbit coupling. The free electrons' damping isn't calculated, but taken as 0.1 eV. The transitions between bands are smeared by 0.1 eV, and their lifetimes, which would smooth peaks and dips, are left out.", "A reflectance is a flat surface's at normal incidence, and the colour is that of its mirror reflection in daylight. They and ε are means over polarisations. The film is free-standing and has that mean ε, and the sunlight is AM1.5G. The sphere is far smaller than the wavelength, and a value for a range is a mean over photon energy. The dip is the lowest clear local minimum from 390 to 750 nm, and its place is only rough.", "r²SCAN puts the filled d bands of Cu too high, so any transitions from them begin too low, in a true metal by some tenths of an eV.", "The lowest plasmon is taken as the first energy at which ε₁ rises through zero with an ε₂ under 2, or under 5 if that zero is sharp. The strongest peak of energy loss can lie far higher."], "values": {"unscreened_plasma_energy_of_free_electrons_eV": 3.83, "least_unscreened_plasma_energy_over_polarisations_eV": 0.66, "polarisation_of_plasmon_and_onset": "across c", "lowest_plasmon_eV": 2.96, "interband_onset_eV": null, "width_of_clear_window_above_plasmon_eV": 0.0, "reflectance_percent": {"450 nm": 42, "550 nm": 58, "633 nm": 65, "650 nm": 65}, "permittivity_at_633_nm": {"ε1": -9.2, "ε2": 13}, "dip_in_reflectance": {"wavelength_nm": 400, "reflectance_percent": 21}, "interband_ε2": {"0.5 eV": 24, "0.75 eV": 38, "1 eV": 46, "1.25 eV": 30, "1.5 eV": 19, "2 eV": 12, "3 eV": 3.9, "5 eV": 8.4}, "plasmonic_quality_−ε1/ε2_at_633_nm": 0.72, "colour_CIELAB": {"L*": 81, "a*": -3, "b*": 16, "C*": 17}, "sunlight_absorbed_by_an_opaque_piece_percent": 41, "daylight_through_a_10_nm_film_percent": 41, "width_of_hyperbolic_range_eV": 0.15, "absorption_of_a_small_sphere_in_water_um2_per_um3": {"400 to 700 nm": 33, "700 to 1350 nm": 5.0}, "mean_interband_ε2_from_800_to_2500_nm": 34}, "structure": {"cell": {"a": 4.049, "c": 8.193}, "sites": [["Ca", "1a", 0, 0, 0], ["Y", "1b", 0, 0, 0.5], ["Cu", "2d", "1/3", "2/3", 0.2584], ["Si", "2d", "1/3", "2/3", 0.7394]], "relaxed_in": "r²SCAN", "starting_structure": "a calculated one from the Alexandria database"}, "ground_state": {"method": "r²SCAN", "program": "dft", "energy_above_hull_meV_per_atom": 0, "magnetic_order": "none"}, "notes_on_the_results": {"notes": ["The free electrons' plasma energy is 3.83 eV (4.7 across c and 0.7 along c). The plasmon is given for light polarised across c, where the crystal conducts best. With the transitions between bands, the lowest plasmon lies at 2.96 eV, where that polarisation's ε₁ rises through zero and ε₂, with the free electrons' part, is 2.8. With such a loss a zero counts only if its width is under a fifth of its energy, and this one's width is 0.49 eV. By axis, the lowest plasmons are: 2.96 eV across c and none under 8 eV (a zero at 2.46 eV is too damped) along c.", "Up to 8 eV, the mean ε₂ of the transitions between bands has local peaks of 46 at 1.0 eV and 9.1 at 4.3 eV. For light polarised across c, the ε₂ of the transitions between bands is already over 1 at 0.3 eV, the lowest energy that is looked at, so no onset is given. It is over 1 at the plasmon, so no clear window, in which it would stay under 1, opens there.", "At 633 nm, by axis, ε is −12 + 12i across c and −3.2 + 15i along c. Depending on the polarisation, it reflects 71% across c and 53% along c, a contrast of 17 points by the unrounded values.", "Between 0.5 and 5 eV, a small sphere of it in water absorbs with its most prominent peak at 2.71 eV, where its cross-section for each volume is 71 μm² per μm³ and ε is −3.1 + 3.1i for the polarisation that absorbs most. The sphere's plasmon needs ε₁ near −3.5 and a small ε₂.", "From 0.3 eV, the lowest energy that is looked at, to 0.45 eV the crystal is hyperbolic: ε₁ is negative for one polarisation and positive for another, and in both larger in size than ε₂. The loss matters least at 0.30 eV, where ε is −167 + 83i across c and 33 + 5.2i along c. Its upper end is set by the negative ε₁, and just beyond it ε is −43 + 46i across c."]}, "run_times": {"this_property": ["r²SCAN single point with independent-particle optics (6 atoms, 576 k-points, 79 bands, k·p interpolation between the k-points): 49 s on 4 vCPUs (AMD EPYC)."]}}